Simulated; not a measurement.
{"formula": "Mg2HgS3", "space_group": "Fdd2", "property": "point defect", "of": {"defect": "Al on Mg's site", "site": ["Mg", "8a", 0, 0, 0]}, "method": {"name": "r²SCAN supercell at one k-point, searched from several starting structures in PBEsol, corrected for its size, and set against HSE06's band edges", "program": "VASP 6.6.1, with our DFT code for the band edges and the permittivity, and pydefect 0.10.1 for the correction"}, "notes": ["Charges from +1 to −1 were calculated, in a supercell of 72 atoms whose images lie 11.5 Å apart. There, at one mean-value k-point, away from Γ, VASP relaxed twelve defect structures with PBEsol, and then, with r²SCAN, the best at each charge that the defect held. A relaxation stops, often at its first step in the second functional, once it is predicted to gain under 4 meV more in the first or 8 meV in the second, and that gain is counted. One that runs out of steps may have up to 50 meV left. The size correction (after Kumagai and Oba) uses a static permittivity of 9.1 to 9.9 by axis. Of three sites it is on the one that is lowest at a charge of +1, by 0.03 and 0.08 eV in PBEsol. Its other charges were started only there, and on another site its levels may differ.", "The remaining notes are on the crystal's structure and ground state.", "The gap in r²SCAN is typically 20 to 30% too narrow, by our tests."], "caution": "Some of these results are doubtful; see the notes after them.", "values": {"host_band_gap_eV": 2.75, "stable_charges": [1, 0], "further_charges_may_be_stable": true, "transition_levels": [{"charges": "+1/0", "above_valence_band_eV": null, "below_conduction_band_eV": null}], "formation_energy_with_fermi_level_at_valence_band_top_eV": {"+1": -1.73, "0": null, "-1": 4.01}, "formation_energy_with_fermi_level_in_mid_gap_eV": -0.36, "growth_for_these_energies": {"favours_the_defect": "most", "chemical_potentials_from_elements_at_0_K_eV": {"Al": -2.51, "Mg": -2.87}, "in_equilibrium_with": ["the phases into which the crystal would decompose, in its place", "elemental Hg", "solid HgS from the Materials Project", "solid MgS from the Materials Project", "solid MgAl₂S₄ from the Materials Project"]}, "unpaired_electrons": {"+1": 0, "0": 1}}, "structure": {"cell": {"a": 8.116, "b": 24.353, "c": 11.504}, "sites": [["Mg", "8a", 0, 0, 0], ["Mg", "8a", 0, 0, 0.4986], ["Mg", "16b", 0.0015, 0.1657, 0.4978], ["Hg", "16b", 0.0004, 0.3312, 0.4989], ["S", "16b", 0, 0.2455, 0.3684], ["S", "16b", 0.0102, 0.0811, 0.875], ["S", "16b", 0.0092, 0.4173, 0.8775]], "relaxed_in": "r²SCAN", "starting_structure": "a calculated one from the Alexandria database"}, "ground_state": {"method": "r²SCAN", "program": "our DFT code", "energy_above_hull_meV_per_atom": 34, "magnetic_order": "none"}, "notes_on_the_results": {"notes": ["Aligned by the mean electrostatic potential, HSE06's valence-band top lies 0.40 eV below r²SCAN's, and its conduction-band bottom 0.15 eV above r²SCAN's, whose gap is 2.20 eV with the supercell's settings. These values leave out spin–orbit coupling, which hardly changes the ground state's gap. Unless it is said below, a deep level stays put while those edges move, so its depth changes by that edge's shift.", "It isn't known whether the defect can turn negative.", "At a charge of +1, it has 4 S at 2.28 Å, where Mg had 4 S at 2.44 Å. At a charge of 0 the defect has the localised electron. 44% of its orbital is on one Hg, with 46% in all on four S nearby. The Hg's 4 bonds to S, of 2.55 to 2.68 Å, lengthen by 0.20 Å.", "At a charge of −1 it or the atoms near it can rearrange, but the best such structure that was found misses being stable by 0.30 eV where it comes nearest: it has 4 S at 2.18 to 2.32 Å, where Mg had 4 S at 2.44 Å, and one Hg atom has moved 1.4 Å off its site.", "These energies put the crystal 34 meV per atom above its competing phases of other formulas, so it is taken as level with them, which narrows the chemical potentials' range or fixes them.", "At a charge of −1 the extra electrons spread widely from each of the search's usual starting structures that settled in PBEsol, whose conduction band lies too low. So three distorted starting structures were relaxed again at a k-point where that band lies 0.36 eV higher. The lowest structure that kept those electrons localised was relaxed in r²SCAN at the usual k-point, and kept them there too.", "These further numbers aren't settled. The distortion that traps the electron costs 0.73 eV, so that its light would peak at 1.96 eV.", "At a charge of 0 the electron is loosely trapped. In our tests such ones came out up to 1.1 eV deeper than in HSE06, so that charge's energy and levels aren't settled.", "These numbers aren't settled, and are only for information. With the Fermi level at the valence-band top, the formation energy came out at 0.96 eV at a charge of 0. A localised carrier's energy is from an orbital of the distorted cell without it, and moves with its band edge from r²SCAN to HSE06. Counted from the valence-band top, the runs put the level (+1/0) at 2.69 eV.", "With the Fermi level less than 1.73 eV above the valence-band top its energy is below zero, so it would form until it had pushed the Fermi level back.", "Only the nearest neighbours are listed, so longer bonds may be left out. HSE06 often makes so wide a gap too narrow, by a few tenths of an eV or, in the widest, by over 2 eV, so levels may lie further from one edge or both than is given, and one just inside the true gap may be missed. The edges' error also passes into the formation energies of charged states, and of those with a shallow or localised carrier."], "on_the_method": {"known_error": "Twenty donors' levels were 0.15 eV from measured ones on average, but the seven deeper than 0.1 eV were 0.4 off and the worst 1.4; formation energies were 0.5 eV off for Schottky and Frenkel pairs, nearly all in halides, and a like calculation of neutral oxygen vacancies was 0.8 eV off."}}, "run_times": {"this_property": ["Our DFT code, r²SCAN single point (24 atoms, 25 k-points): 18 s on 4 vCPUs (AMD EPYC).", "Our DFT code, HSE06 single point (24 atoms, 25 k-points): 1.7 min on 32 vCPUs (AMD EPYC).", "Our DFT code, r²SCAN single point with band energies (24 atoms, 32 k-points, bands at 4 k-points): 32 s on 4 vCPUs (AMD EPYC).", "Our DFT code, r²SCAN DFPT Γ-point phonons, permittivity and Born charges with their ground state (24 atoms, 32 k-points, further k-points of its own for the field's response): 3.4 min on 16 vCPUs (AMD EPYC).", "pydefect, finite-size charge corrections, 19 runs: 2 to 6 s each on 4 vCPUs (AMD EPYC), summing to 62 s.", "Its runs, timed or not, include those on the perfect crystal, and any on an element, but not those behind its hull of competing phases."]}}